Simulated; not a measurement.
{"formula": "CoNiSi4", "space_group": "P4/mmm", "property": "pair of antisites", "of": {"defect": "Co and Ni on each other's sites", "charge": 0}, "method": {"name": "r²SCAN supercell, relaxed in a fixed cell", "program": "dft", "known_error": "It wasn't checked against measurement; in seven tests a larger cell changed it by up to 0.34 eV, and may change it by more where the two atoms aren't neighbours or leave their sites."}, "notes": ["Two nearby atoms of unlike elements, from among Co, Ni and Si, were exchanged in a supercell of 60 atoms that repeats every 10.0 Å, and all atoms were relaxed in the fixed cell."], "structure": {"cell": {"a": 3.773, "c": 5.33}, "sites": [["Co", "1a", 0, 0, 0], ["Ni", "1d", 0.5, 0.5, 0.5], ["Si", "4i", 0, 0.5, 0.2458]], "relaxed_in": "r²SCAN", "starting_structure": "an ordered model of a disordered alloy, made by putting other elements into a structure from the Materials Project or the Crystallography Open Database and relaxing it with the learned potential PET-OMat"}, "values": {"energy_to_exchange_two_nearby_atoms_eV": 0.04}, "ground_state": {"method": "r²SCAN", "program": "dft", "energy_above_hull_meV_per_atom": 0, "magnetic_order": "none"}, "notes_on_the_results": {"notes": ["The cheapest pair is Co–Ni (3.77 Å), whose exchange takes 0.04 eV.", "The mean distance to the atoms that were nearest to each site goes from 2.30 to 2.32 Å with Ni on Co's site (8 Si) and from 2.32 to 2.30 Å with Co on Ni's site (8 Si).", "A learned potential (PET-OMat) gave DFT its first guess, and found no other low minimum by pushing the atoms around this pair, leaving aside any in which it goes back. Further pairs were relaxed only with that potential, which puts Ni–Si (2.32 Å) and Co–Si (2.30 Å) higher, though it can misrank them."]}, "run_times": {"this_property": ["The learned potential PET-OMat, relaxations of a supercell with an antisite pair (60 atoms, 3 defect positions): 24 s on 16 vCPUs (AMD EPYC).", "r²SCAN relaxation in a fixed cell, 2 runs (60 atoms, 3×3×3 k-mesh, 4 steps): 51 to 61 s each on 16 vCPUs (AMD EPYC).", "r²SCAN single point, 3 runs (60 atoms): from 60 s (3×3×3 k-mesh, spin-polarised) to 4.0 min (192 k-points) on 16 vCPUs (AMD EPYC), summing to 6.5 min.", "r²SCAN single point, 2 runs (6 atoms): 5 s (270 k-points) and 9 s (1,920 k-points) on 4 vCPUs (AMD EPYC).", "Together these used 2.3 vCPU-hours.", "Its runs, timed or not, include those on the perfect crystal."]}}